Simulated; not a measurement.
{"formula": "Sr2YCu3O6", "space_group": "P4/mmm", "property": "band gap", "method": {"name": "HSE06, without phonons or spin–orbit coupling", "program": "dft", "known_error": "In our tests on nine magnetic oxides of copper, HSE06's gap was always wider than the measured one, by 1.4 eV on average."}, "notes": ["Whether the gap is direct is judged in the zone of the magnetic cell, which is twice as large as the crystal's primitive cell and folds its bands.", "Excitations within a partly filled d shell can absorb light far below this gap.", "The remaining notes are on the crystal's structure and ground state.", "r²SCAN binds monovalent Cu in oxides too weakly against divalent Cu and the metal, by about 0.1 eV for each Cu atom in our test against measurement. So it makes Cu₂O unstable against CuO and Cu, though the real one is stable.", "r²SCAN can choose the wrong magnetic order, or give one to a crystal that really has none."], "values": {"band_gap_eV": 2.68, "gap_type": "indirect", "least_direct_gap_eV": 3.33, "sizes_of_the_largest_moments_within_atomic_spheres_μB": {"Cu": 0.68}}, "structure": {"cell": {"a": 3.785, "c": 11.498}, "sites": [["Sr", "2g", 0, 0, 0.3021], ["Y", "1a", 0, 0, 0], ["Cu", "1d", 0.5, 0.5, 0.5], ["Cu", "2h", 0.5, 0.5, 0.1431], ["O", "2h", 0.5, 0.5, 0.3438], ["O", "4i", 0, 0.5, 0.1266]], "relaxed_in": "r²SCAN", "starting_structure": "a calculated one from the Alexandria database"}, "ground_state": {"method": "r²SCAN", "program": "dft", "energy_above_hull_meV_per_atom": 31, "band_gap_eV": 0.47, "magnetic_order": "antiferromagnetic"}, "run_times": {"this_property": ["HSE06 single point with band energies (24 atoms, 32 k-points, bands at 1 k-point, spin-polarised): 63 s on 16 vCPUs (AMD EPYC)."]}}